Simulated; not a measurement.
{"formula": "Ca4Au2Ge", "space_group": "R-3m", "property": "orbital make-up of the electronic states", "method": {"name": "r²SCAN, with Löwdin's projections of the states", "program": "our DFT code", "known_error": "In our tests on 61 crystals, our DFT code and VASP agreed within 0.05 eV on a centre and 1 point on a share nine times in ten, but another choice of orbitals often changes a share by 10 to 60% of itself, and typically moves a centre by 0.1 eV, or by 0.3 for an early metal's d and 0.7 for a metal's p."}, "notes": ["Our DFT code projects the states on free atoms' orbitals, made orthogonal by Löwdin's method, and our own script averages over energy, so counts and shares are approximate.", "A shell's centre is the mean energy of the middle 80% of its filled states, over all its element's atoms, and its marks are the means around their 10% and 90% points. Its count includes its share of the bonds, so a formally empty shell has one too.", "Energies are from the Fermi level, and states are counted down to −12 eV, or −17 for Ge 4s and Ge 4p. A shell may have gaps between its marks, so its centre is a mean and needn't be a level. Weight in a distant band can pull a mark far out, and the centre too.", "Densities of states are of both spins, and are converged to about 5%, except beside narrow peaks and in dips. Those at the Fermi level are averaged over about 0.1 eV, so beside a steep edge they take in its tail.", "The rest of the states lies in shells that aren't named, such as most elements' outer s, or in no orbital, as between the atoms. Most metals' empty p shells aren't projected on, so their neighbours' counts and shares take in part of that weight.", "The empty d shell of Ca is projected on for the shares, and not for the counts.", "The d shell of Ca is wide enough to take in part of the neighbours' states, so its weight at the Fermi level can be too high.", "These states are calculated without spin–orbit coupling, which would split Au 5d."], "values": {"filled_shells": {"Au 5d": {"electrons_per_atom": 9.8, "centre_eV": -4.9, "lower_mark_eV": -5.1, "upper_mark_eV": -4.7}, "Ge 4s": {"electrons_per_atom": 1.8, "centre_eV": -8.12, "lower_mark_eV": -8.7, "upper_mark_eV": -4.7}, "Ge 4p": {"electrons_per_atom": 4.1, "centre_eV": -1.74, "lower_mark_eV": -4.3, "upper_mark_eV": -1.0}}, "states_at_the_fermi_level_per_eV_per_atom": 0.3, "mean_states_per_eV_per_atom_in_ranges_from_the_fermi_level": {"−1.5 to 0 eV": 0.45, "−0.3 to 0 eV": 0.23, "0 to 0.3 eV": 0.41, "0 to 1.5 eV": 0.66}, "shares_at_the_fermi_level_percent": {"Ca 3d": 47, "Ge 4p": 11, "Au 5d": 3, "Ge 4s": 1, "the rest": 38}, "states_at_the_fermi_level_per_eV_per_atom_of_its_element": {"Ca 3d": 0.25, "Au 5d": 0.032, "Ge 4s": 0.029, "Ge 4p": 0.22}}, "structure": {"cell": {"a": 5.062, "c": 25.195}, "sites": [["Ca", "6c", 0, 0, 0.1243], ["Ca", "6c", 0, 0, 0.3744], ["Au", "6c", 0, 0, 0.2463], ["Ge", "3a", 0, 0, 0]], "relaxed_in": "r²SCAN", "starting_structure": "a calculated one from the Alexandria database"}, "ground_state": {"method": "r²SCAN", "program": "our DFT code", "energy_above_hull_meV_per_atom": 84, "magnetic_order": "none"}, "notes_on_the_results": {"notes": ["Within 1.5 eV of the Fermi level the density of states, per eV and atom and averaged over about 0.1 eV, is highest (1.19) at −1.30 eV. It stays above half of that from −1.73 to −1.12 eV, which reaches beyond those 1.5 eV. Within 1.5 eV of the Fermi level it is lowest (0.082) at −0.90 eV."]}, "run_times": {"this_property": ["Our DFT code, r²SCAN single point with density of states, 2 runs (7 atoms, 8×8×8 k-mesh, 15×15×15 k-mesh for the density of states): 14 to 20 s each on 16 vCPUs (AMD EPYC).", "Of these, the runs added for the analysis of the shells (methods run: r²SCAN) used 3.7 vCPU-minutes.", "Of these, the runs added for the analysis of the Fermi level (methods run: r²SCAN) used 5.3 vCPU-minutes.", "A calculation may also rest on runs that weren't added for it."]}}